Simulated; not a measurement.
{"property": "binding of a point defect to a dislocation", "host": "AlSb", "host_structure": "zinc-blende", "dislocation": "90° Shockley partial", "burgers_vector": "1/6⟨112⟩, 2.52 Å long", "line": "⟨110⟩", "glide_plane": "{111}", "core": "Al core", "form": "glide set, with the double-period reconstruction", "defect": "Ni in place of Al", "series": ["Substitutes for Al, and its vacancy, at the 90° Shockley partial (Al core; double period) in AlSb, by defect", "Ni in place of Al at the dislocations of AlSb, by dislocation"], "definition": "The defect's energy in the perfect crystal less that at its best place found at the core, each over the same cell without it, so that a positive value means attraction. The defect is defined by the atoms added and removed, and may take any shape. The main value has the Fermi level at the middle of each method's own gap, and on each side the charge that HSE06 makes stable there, among those found. The cores' own bands keep their filling.", "cell": "A periodic cell of 576 atoms, 17.5 Å long along the line, has two straight dislocations of opposite sign, joined by a ribbon of intrinsic stacking fault. Each lies 21 Å from the nearest other, and the cell was strained to cancel its mean stress, except along the line. The two cores are chemically unlike, and can carry opposite charges, which shifts each one's electrostatic potential. One dislocation takes the defect.", "method": "Plane-wave PAW DFT in our DFT code, at 0 K, with no vibrations or spin–orbit coupling. Every run has a cutoff of 330 eV (the middle of its fade, and below the program's default for many elements), with our DFT code's larger frozen core for Sb, and Gaussian smearing of 0.01 eV. r²SCAN relaxed the structures, at its own lattice. The values in HSE06 and a dielectric-dependent r²SCAN hybrid (9.7% exact exchange, which is 1/ε∞ in r²SCAN) are single points on those. Each supercell's energy follows our DFT code's search for lower electronic states, magnetic ones included. The reference is a perfect supercell of 576 atoms with the same length along the line. Forces are under 0.02 eV/Å, at the k-point (¼, ¼, ¼). Charged cells have Kumagai and Oba's correction, with r²SCAN's static permittivity (a mean of 11.6), and the two cells are aligned by the potential at the atoms farthest from the cores. A charge counts only where our own test finds its carriers bound to the defect, and not spread through the cell or along a core. A carrier that only a hybrid's own relaxation would trap is missed.", "search": "At the core the learned potential PET-OMat made 64 relaxations, from unlike sites and from random leaps. At each charge of the main search another learned potential relaxed 44 starts. DFT relaxed 28 structures: the lowest of those and some sites picked for their strain or bonding, and at other charges its own lowest and some with a bond opened, and some for their likeness to the crystal's best. The perfect crystal was searched likewise, with 7 in DFT.", "known_errors": "This kind of calculation missed its small check against measurements. In Si, r²SCAN binds neutral O 44% and neutral B 90% more strongly than measured, and neutral Au 53% more weakly, though measurements average over sites. A weaker check of sites, mostly against images of nitride alloys, passed with 9 of 10: in eight cases in GaN, AlN and diamond (four from one experiment) r²SCAN puts the solute on the observed side of the core, as its size alone would, and in GaN it picks the dislocation that gathers more Al, but not the one that gathers more Mg. Binding energies in other hosts, and the charge levels, are unchecked. In 15 repeats, a cell with 1.8 times the atoms changed r²SCAN's binding by 0.025 eV (3%) on average, and by up to 0.08 eV (20%) for a charged dopant in GaAs. In 5, a longer line changed it by 0.016 eV (1%) on average. In 29 random cases, two searches from different seeds, one twice as wide and neither with exchanges of atoms, gave main values within 0.05 eV in 25. For a vacancy and an interstitial in SiC they differed by 0.6 and 0.7 eV (19 and 66%). In 6 cases the energy at some charge differed by over 0.1 eV, so the other charges and the levels are less sure. On 67 bindings in 14 semiconductors, r²SCAN in VASP differed by 0.024 eV (2%) on average, and at most by 0.18 eV (43%), for Cu in InP. That leaves out five in which VASP ended in another spin state, and those in which it gave no value. In 58 tests of r²SCAN, PBEsol and RPBE on small cells, these settings gave forces within 0.5% of those at 600 eV with the default cores.", "charge": {"at_the_core": 0, "in_the_perfect_crystal": -1}, "binding_energy_eV": {"r²SCAN": 0.53, "HSE06": 0.53, "dielectric-dependent r²SCAN hybrid": 0.46}, "by_charge": {"+3": {"r²SCAN at the core": "1 Al + 3 Sb at 2.49–2.62 Å, 0.0 μB, but not stable while the clean core is neutral, so the core itself may hold these carriers", "r²SCAN in the perfect crystal": "not calculated"}, "+2": {"r²SCAN at the core": "1 Al + 3 Sb at 2.48–2.63 Å, 1.0 μB", "r²SCAN in the perfect crystal": "not calculated"}, "+1": {"r²SCAN at the core": "2 Al + 4 Sb at 2.43–2.90 Å, 0.0 μB", "r²SCAN in the perfect crystal": "2 Al + 3 Sb at 2.42–2.59 Å, 2.0 μB, and metastable, as freeing carriers to a band gains 1.71 eV"}, "0": {"r²SCAN at the core": "1 Al + 3 Sb at 2.44–2.59 Å, 1.0 μB", "r²SCAN in the perfect crystal": "4 Sb at 2.54–2.55 Å, 3.0 μB", "binding_eV": {"r²SCAN": 0.96, "HSE06": 1.3}}, "−1": {"r²SCAN at the core": "4 Sb at 2.58–2.63 Å, 2.0 μB", "r²SCAN in the perfect crystal": "4 Sb at 2.55–2.57 Å, 2.0 μB"}, "−2": {"r²SCAN at the core": "not calculated", "r²SCAN in the perfect crystal": "4 Sb at 2.51–2.55 Å, 1.0 μB"}}, "charge_levels": {"about": "Transitions between the charges that count, in eV above the perfect crystal's valence edge, so with no shallow, hydrogen-like ones. HSE06 has only the charges that r²SCAN makes stable, or nearly so, in or near its gap, at the core or in the crystal. The core's are given only within the window in which the clean core stays neutral, as judged by the clean array's bands and by opening a bond to trap two carriers.", "r²SCAN": {"crystal's_gap": 1.52, "in_the_perfect_crystal": {"0/−1": 0.33, "−1/−2": 1.11}, "window": [0.31, 0.85], "at_the_core": "none found", "binding_eV_with_the_Fermi_level_at_the_window's_ends": [0.98, 0.44]}, "HSE06": {"crystal's_gap": 1.79, "in_the_perfect_crystal": {"0/−1": 0.13, "−1/−2": 1.17}, "window": [0.37, 1.15], "at_the_core": {"+2/0": 0.51}, "binding_eV_with_the_Fermi_level_at_the_window's_ends": [0.28]}}, "by_place": {"about": "r²SCAN's binding at each unlike place that it relaxed, with the charge 0 there and in the perfect crystal. It leaves out 1 where the defect didn't hold that charge or the other dislocation changed, which may be lower.", "columns": ["x from the core's middle (Å)", "y", "the clean site's volume (% over the crystal's)", "nearest atoms", "binding (eV)"], "rows": [[3.0, 0.2, 1.4, "1 Al + 3 Sb at 2.44–2.59 Å, with 1 μB, for 3 in the crystal", 0.96], [-3.1, 0.2, 0.2, "1 Al + 3 Sb at 2.44–2.59 Å, with 1 μB, for 3 in the crystal", 0.93], [-0.7, 0.2, -2.8, "1 Al + 3 Sb at 2.46–2.57 Å, with 1 μB, for 3 in the crystal", 0.83], [0.6, 0.2, -2.1, "3 Sb + 1 Al at 2.47–2.58 Å, with 1 μB, for 3 in the crystal", 0.8], [-0.1, -3.3, 5.9, "4 Sb at 2.55–2.62 Å, with 1 μB, for 3 in the crystal", 0.27], [2.4, 3.8, -5.2, "4 Sb at 2.51–2.53 Å", 0.09], [10.1, -10.6, 0.0, "4 Sb at 2.54–2.55 Å", 0.02, "between the dislocations"]]}, "structures_in_r²SCAN": {"about": "Of the main states. Atoms are given in Å from the guest, with z along the line, and at the core y normal to {111}. The crystal's nearest neighbours are 2.68 Å apart. A Löwdin charge depends on its basis, and suits only a comparison of the two places.", "clean_core": {"period_ang": 8.74, "in_8.74_ang_of_line": {"rings_of_3_4_5_or_7_atoms": {"5": 4, "7": 8}, "atoms_without_their_four_usual_neighbours": {"Al bonded to 1 Al and 3 Sb": 4}}, "shortest_and_longest_bonds_ang": {"Al–Sb": [2.62, 2.8], "Al–Al": [2.6, 2.6]}, "least_and_greatest_bond_angle_deg": [91, 136]}, "at_the_core": {"ang_from_the_core's_middle": 3.0, "side": "level with its middle", "clean_site's_Voronoi_volume_percent_over_the_crystal's": 1.4, "clean_site's_neighbours": {"Al": 1, "Sb": 3}, "electron's_potential_energy_at_the_clean_site_over_the_far_atoms'_eV": 0.83, "nearest_atoms": "1 Al + 3 Sb at 2.44–2.59 Å", "ang_off_its_site": 0.21, "host_atoms_that_moved_over_0.3_bonds": 0, "Lowdin_charge_e": 0.59, "moment_added_to_the_cell_muB": 1.0, "guest's_Hirshfeld_moment_muB": 0.77, "atoms": ["Ni 0.00 0.00 0.00", "Al -1.98 0.21 1.42", "Sb 1.25 -0.93 1.96", "Sb 0.48 2.49 -0.15", "Sb 1.22 -0.88 -2.11", "Sb -3.49 -0.91 -0.57", "Al -0.60 3.60 1.99", "Al 0.92 -3.61 1.96", "Al -0.59 3.45 -2.39", "Al 0.27 -0.13 4.30", "Al 3.84 -0.11 1.96", "Al 0.96 -3.55 -2.33", "Sb -3.05 2.64 1.94", "Al 3.82 -0.13 -2.33", "Al 0.33 -0.16 -4.49", "Al 2.98 3.41 -0.18", "Sb -2.22 -0.98 3.87", "Al -3.13 -3.57 -0.28", "Sb -3.09 2.64 -2.49"]}, "in_the_perfect_crystal": {"nearest_atoms": "4 Sb at 2.55–2.57 Å", "ang_off_its_site": 0.12, "host_atoms_that_moved_over_0.3_bonds": 0, "Lowdin_charge_e": 0.71, "moment_added_to_the_cell_muB": 2.0, "guest's_Hirshfeld_moment_muB": 1.24, "charge_correction_eV": 0.06, "atoms": ["Ni 0.00 0.00 0.00", "Sb 1.21 -0.87 2.06", "Sb -0.08 2.55 -0.16", "Sb -2.43 -0.79 -0.16", "Sb 1.11 -0.79 -2.18", "Al -0.01 0.00 4.25", "Al 3.72 0.00 2.11", "Al -1.28 3.55 2.01", "Al -3.78 0.01 2.01", "Al 1.23 -3.52 2.11", "Al 2.40 3.55 -0.11", "Al -2.55 -3.46 -0.11", "Al 3.66 0.01 -2.27", "Al 1.20 -3.46 -2.27", "Al -0.04 0.02 -4.44", "Al -3.81 0.02 -2.27", "Al -1.30 3.58 -2.28"]}}, "run_times": ["r²SCAN relaxation of the host alone in the dipole's cell, with a search for lower electronic states, in our DFT code (576 atoms): 659 s on 32 vCPUs (AMD EPYC).", "a search of a defect's sites and shapes, with the learned potential PET-OMat, 2 runs (576 atoms): 188 to 218 s each on 16 vCPUs (AMD EPYC, AMD EPYC 9755).", "r²SCAN relaxation of the defect in the dipole's cell, with a search for lower electronic states, in our DFT code, 28 runs (576 atoms): 72 to 158 s each on one H100.", "relaxations with a learned potential, and not DFT, 8 runs (576 atoms): 3 to 10 s each on one shared H100.", "r²SCAN relaxation of the host after the guest has left, in the dipole's cell, with a search for lower electronic states, in our DFT code, 3 runs (576 atoms): 55 to 61 s each on one H100.", "HSE06 single point of the defect in the dipole's cell, with a search for lower electronic states, in our DFT code, 5 runs (576 atoms): 161 to 385 s each on one H100.", "HSE06 single point of the host alone in the dipole's cell, with a search for lower electronic states, in our DFT code (576 atoms): 63 s on one H100.", "r²SCAN relaxation of carriers that the clean core traps, in the dipole's cell, with a search for lower electronic states, in our DFT code, 2 runs (576 atoms): 35 to 84 s each on one H100.", "HSE06 single point of carriers that the clean core traps, in the dipole's cell, with a search for lower electronic states, in our DFT code (576 atoms): 69 s on one H100.", "dielectric-dependent r²SCAN hybrid single point of the defect in the dipole's cell, with a search for lower electronic states, in our DFT code (576 atoms): 153 s on one H100.", "dielectric-dependent r²SCAN hybrid single point of the host alone in the dipole's cell, with a search for lower electronic states, in our DFT code (576 atoms): 90 s on one H100.", "r²SCAN relaxation of the host alone in the perfect supercell, with a search for lower electronic states, in our DFT code (576 atoms): 31 s on one H100.", "r²SCAN relaxation of the defect in the perfect supercell, with a search for lower electronic states, in our DFT code, 7 runs (576 atoms): 82 to 132 s each on one H100.", "HSE06 single point of the defect in the perfect supercell, with a search for lower electronic states, in our DFT code, 3 runs (576 atoms): 242 to 289 s each on one H100.", "HSE06 single point of the host alone in the perfect supercell, with a search for lower electronic states, in our DFT code (576 atoms): 67 s on one H100.", "dielectric-dependent r²SCAN hybrid single point of the defect in the perfect supercell, with a search for lower electronic states, in our DFT code (576 atoms): 219 s on one H100.", "dielectric-dependent r²SCAN hybrid single point of the host alone in the perfect supercell, with a search for lower electronic states, in our DFT code (576 atoms): 93 s on one H100."]}